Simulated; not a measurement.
{"material": "amorphous Si₇₈Ca₂₂ oxynitride with 70% N", "family": "silicate glasses and oxynitrides", "design": {"base": "Si", "second": "Ca", "second_percent": 22, "third": null, "third_percent": 0, "fourth": null, "fourth_percent": 0, "nitrogen": 70}, "nominal_atomic_percent": {"Ca": 9.49, "N": 39.81, "O": 17.06, "Si": 33.64}, "method": "One cell of this glass, which learned potentials quenched from the melt and DFT then relaxed. One cell's values scatter about the glass's. Springs kept the hot anions from pairing. So fast a quench leaves more disorder than a real glass has, and the composition may really crystallise or unmix. VASP then calculated the cells in r²SCAN+rVV10 at one k-point, without spin. A cell counts as relaxed if no force is over 0.15 eV/Å. A learned potential proposes how the ions follow a strain or a field, and directions in which it slides are pinned. That can leave one cell's modulus a fifth too high. The moduli are Voigt's averages, an upper bound. Neighbours are counted within 1.32 times the cation's usual distance to its three nearest anions, and their means are over the cations. The mean bond length averages each kind of bond's median. The formation energy is from the elements' crystals and molecules, whose runs had their own cutoff and k-meshes, with no correction. The electrons' responses are plain r²SCAN's. The spectrum is of independent electrons on a finer mesh, with the empty bands raised by HSE06's shift. Tauc's line is fitted where α is 30,000 to 200,000 per cm, and no gap is given where it ends well below the cells' lowest transitions. The index is at 633 nm, from ε∞ in a finite field, with that spectrum's dispersion.", "check_against_measurements": {"summary": "Against measurements on dense films and bulk glasses of oxides and oxynitrides, this method's mean error, and its root-mean-square error in a change, were: density 1% low and 5% (45 cases); Young's modulus 18% low and 21% (29 cases); index 1% high and 3% (34 cases); dielectric constant κ 3% low and 37% (76 cases); Tauc gap 13% low and 23% (31 cases, and 1 with no value). Over amorphous materials of all sorts, they were 1% high and 2% for 50 bond lengths, and 1% high and 13% for 53 coordination numbers. No formation energy or thermal conductivity was compared.", "properties": {"density": {"bar": "met", "least_change_taken_as_resolved": "12%"}, "Young's modulus": {"bar": "missed, with an error in a change of 21% (23% among films), against a bar of 11% and 64% for predicting no change", "least_change_taken_as_resolved": "26%"}, "refractive index": {"bar": "missed, with an error in a change of 4.1% among films, against a bar of 3.5% and 19% for predicting no change", "least_change_taken_as_resolved": "7%"}, "dielectric constant κ": {"bar": "missed, with an error in a change of 37% (45% among films), against a bar of 15% and 90% for predicting no change", "least_change_taken_as_resolved": "45%"}, "Tauc gap": {"bar": "missed, with an error in a change of 23%, against a bar of 9% and 39% for predicting no change", "least_change_taken_as_resolved": "26%"}, "mean bond length": {"bar": "missed, with an error in a change of 2.7% among films, against a bar of 2% and 22% for predicting no change", "least_change_taken_as_resolved": "4%"}, "mean coordination number": {"bar": "missed, with an error in a change of 13% (15% among films), against a bar of 10% and 69% for predicting no change", "least_change_taken_as_resolved": "17%"}}}, "atoms_in_the_cell": {"Ca": 9, "N": 40, "O": 17, "Si": 34}, "density_g_per_cm3": 2.806, "youngs_modulus_gpa": 153.982, "mean_coordination": 4.395, "mean_bond_length_angstrom": 1.923, "formation_energy_ev_per_atom": -1.728, "bulk_modulus_gpa": 103.365, "shear_modulus_gpa": 61.508, "failures": [], "structure_from_the_learned_potential": {"cubic_cell_side_angstrom": 10.843, "positions_angstrom": {"Ca": [[9.955, 8.439, 3.495], [3.447, 6.676, 7.296], [9.835, 3.403, 9.467], [4.934, 8.223, 2.241], [1.94, 1.136, 2.092], [1.857, 10.799, 9.443], [10.339, 5.518, 6.867], [2.738, 4.709, 0.222], [6.55, 2.654, 5.08]], "N": [[6.812, 6.526, 10.366], [8.522, 2.334, 3.763], [6.4, 6.422, 2.31], [5.267, 2.395, 7.831], [9.228, 0.039, 9.723], [8.729, 5.397, 8.653], [3.746, 0.315, 6.552], [5.737, 5.288, 8.015], [10.652, 1.248, 2.896], [7.614, 3.635, 6.988], [4.018, 9.574, 4.322], [3.017, 7.128, 1.082], [5.05, 4.157, 10.185], [6.316, 10.66, 5.756], [9.062, 6.413, 0.707], [7.312, 2.471, 9.765], [8.984, 1.481, 0.85], [6.296, 10.662, 3.051], [4.989, 8.761, 10.76], [5.708, 2.299, 1.5], [3.132, 4.42, 7.884], [1.999, 2.555, 5.846], [0.279, 9.305, 8.248], [0.578, 7.869, 0.052], [7.512, 6.755, 6.668], [1.126, 6.967, 7.841], [6.579, 0.093, 0.074], [7.798, 4.953, 4.302], [7.425, 8.4, 4.795], [9.028, 8.157, 9.63], [1.508, 8.716, 2.952], [5.004, 8.298, 6.551], [2.586, 1.887, 8.571], [8.546, 9.466, 7.193], [0.349, 3.427, 7.561], [9.79, 4.046, 2.335], [4.131, 0.063, 1.756], [10.148, 7.743, 5.815], [9.518, 9.409, 1.376], [4.205, 1.654, 4.043]], "O": [[2.598, 8.552, 9.46], [8.817, 10.513, 4.349], [1.939, 0.205, 4.434], [10.354, 3.976, 5.053], [7.721, 1.113, 7.555], [1.815, 8.735, 5.765], [0.455, 6.393, 2.195], [5.33, 4.067, 3.531], [0.363, 4.603, 0.105], [4.282, 0.124, 9.289], [0.709, 0.37, 0.38], [3.137, 3.266, 1.974], [4.072, 6.517, 9.611], [10.285, 1.405, 5.706], [5.462, 6.31, 4.788], [6.357, 9.907, 8.495], [7.373, 4.297, 0.863]], "Si": [[9.493, 2.315, 2.232], [3.661, 7.846, 10.529], [9.997, 0.022, 0.608], [7.415, 5.232, 7.504], [5.528, 10.035, 9.885], [7.326, 5.932, 1.062], [4.57, 0.058, 3.374], [9.744, 8.121, 0.357], [8.54, 8.068, 6.166], [5.75, 0.561, 1.467], [2.238, 9.398, 4.287], [10.409, 5.283, 1.325], [7.188, 10.466, 7.239], [1.507, 7.625, 1.63], [6.346, 5.436, 3.67], [9.658, 1.088, 4.235], [5.523, 5.766, 9.638], [7.22, 10.076, 4.378], [6.195, 7.436, 5.725], [4.65, 3.928, 8.351], [8.405, 6.598, 9.727], [4.509, 2.897, 2.707], [0.594, 8.258, 6.792], [6.303, 3.267, 0.173], [9.435, 9.536, 8.664], [4.719, 9.825, 5.936], [2.057, 3.142, 7.59], [7.002, 2.486, 8.036], [9.068, 4.004, 3.951], [1.049, 7.985, 9.215], [2.934, 1.268, 5.277], [4.014, 1.188, 8.057], [0.271, 2.783, 5.983], [7.949, 0.982, 10.408]]}}, "structure_relaxed_by_dft": {"cubic_cell_side_angstrom": 10.832, "positions_angstrom": {"Ca": [[9.994, 8.496, 3.498], [3.448, 6.643, 7.22], [9.811, 3.416, 9.477], [4.882, 8.217, 2.237], [1.939, 1.106, 2.095], [1.859, 10.797, 9.419], [10.342, 5.517, 6.873], [2.713, 4.686, 0.202], [6.513, 2.68, 5.076]], "N": [[6.8, 6.532, 10.334], [8.506, 2.316, 3.771], [6.365, 6.428, 2.301], [5.272, 2.398, 7.812], [9.231, 0.043, 9.714], [8.725, 5.386, 8.639], [3.738, 0.316, 6.559], [5.731, 5.285, 7.976], [10.654, 1.257, 2.923], [7.63, 3.62, 6.977], [4.031, 9.566, 4.328], [3.011, 7.095, 1.054], [5.036, 4.167, 10.156], [6.317, 10.647, 5.755], [9.048, 6.406, 0.705], [7.301, 2.477, 9.765], [9.002, 1.483, 0.848], [6.305, 10.665, 3.055], [4.988, 8.748, 10.765], [5.694, 2.301, 1.49], [3.133, 4.423, 7.829], [1.975, 2.54, 5.85], [0.292, 9.297, 8.232], [0.576, 7.86, 0.048], [7.519, 6.742, 6.653], [1.152, 6.956, 7.836], [6.585, 0.085, 0.074], [7.728, 4.909, 4.318], [7.426, 8.395, 4.799], [9.035, 8.152, 9.612], [1.538, 8.712, 2.939], [5.007, 8.289, 6.551], [2.603, 1.905, 8.579], [8.552, 9.458, 7.179], [0.35, 3.427, 7.574], [9.757, 4.05, 2.354], [4.138, 0.05, 1.764], [10.158, 7.733, 5.811], [9.52, 9.398, 1.379], [4.191, 1.662, 4.041]], "O": [[2.595, 8.578, 9.463], [8.828, 10.489, 4.342], [1.94, 0.188, 4.443], [10.309, 3.962, 5.075], [7.709, 1.095, 7.586], [1.845, 8.701, 5.758], [0.445, 6.4, 2.193], [5.266, 4.086, 3.519], [0.343, 4.593, 0.114], [4.291, 0.131, 9.292], [0.725, 0.347, 0.382], [3.114, 3.241, 1.937], [4.06, 6.531, 9.554], [10.26, 1.383, 5.739], [5.436, 6.315, 4.789], [6.352, 9.863, 8.485], [7.342, 4.314, 0.862]], "Si": [[9.488, 2.31, 2.244], [3.662, 7.838, 10.501], [9.993, 0.015, 0.597], [7.414, 5.22, 7.486], [5.532, 10.012, 9.88], [7.301, 5.947, 1.05], [4.58, 0.062, 3.383], [9.732, 8.106, 0.358], [8.546, 8.055, 6.157], [5.756, 0.561, 1.465], [2.264, 9.379, 4.286], [10.377, 5.28, 1.34], [7.187, 10.443, 7.237], [1.511, 7.615, 1.613], [6.303, 5.437, 3.658], [9.649, 1.09, 4.256], [5.514, 5.776, 9.598], [7.221, 10.069, 4.374], [6.198, 7.429, 5.723], [4.641, 3.924, 8.326], [8.396, 6.598, 9.703], [4.487, 2.889, 2.688], [0.613, 8.242, 6.79], [6.28, 3.276, 0.168], [9.441, 9.531, 8.647], [4.721, 9.816, 5.945], [2.057, 3.145, 7.583], [7.007, 2.484, 8.033], [9.025, 3.992, 3.963], [1.059, 7.977, 9.208], [2.929, 1.266, 5.28], [4.02, 1.193, 8.056], [0.251, 2.773, 6.002], [7.95, 0.988, 10.4]]}}, "run_times": ["melt and quench on the learned potential PET-MAD-S 1.6 (with VASP's single points, to correct its pressure), 6 runs (99 to 102 atoms): 6,704 to 11,057 s each on 4 vCPUs (AMD EPYC).", "r²SCAN+rVV10 relaxation in VASP, 6 runs (99 to 102 atoms): 343 to 1,139 s each on 16 vCPUs (AMD EPYC).", "r²SCAN response to a field in VASP, 4 runs (99 to 102 atoms): 960 to 1,255 s each on 16 vCPUs (AMD EPYC).", "r²SCAN+rVV10 force constants in VASP, 4 runs (99 to 102 atoms): 351 to 781 s each on 16 vCPUs (AMD EPYC).", "r²SCAN+rVV10 elastic constants in VASP, 6 runs (99 to 102 atoms): 613 to 1,090 s each on 16 vCPUs (AMD EPYC, Intel Xeon).", "HSE06 levels in VASP, 4 runs (99 to 102 atoms): 109 to 217 s each on 16 vCPUs (AMD EPYC, Intel Xeon).", "r²SCAN optical spectrum in VASP, 4 runs (99 to 102 atoms): 478 to 646 s each on 16 vCPUs (AMD EPYC, Intel Xeon)."]}